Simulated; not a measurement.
{"formula": "Fe3Pd6Pt", "space_group": "P2_1/m", "property": "orbital make-up of the electronic states", "method": {"name": "r²SCAN, with Löwdin's projections of the states", "program": "our DFT code", "known_error": "In our tests on 61 crystals, our DFT code and VASP agreed within 0.05 eV on a centre and 1 point on a share nine times in ten, but another choice of orbitals often changes a share by 10 to 60% of itself, and typically moves a centre by 0.1 eV, or by 0.3 for an early metal's d and 0.7 for a metal's p."}, "notes": ["Our DFT code projects the states on free atoms' orbitals, made orthogonal by Löwdin's method, and our own script averages over energy, so counts and shares are approximate.", "A shell's centre is the mean energy of the middle 80% of its filled states, over all its element's atoms, and its marks are the means around their 10% and 90% points. Its count includes its share of the bonds, so a formally empty shell has one too.", "Energies are from the Fermi level, and states are counted down to −12 eV. A shell may have gaps between its marks, so its centre is a mean and needn't be a level. Weight in a distant band can pull a mark far out, and the centre too.", "Densities of states are of both spins, and are converged to about 5%, except beside narrow peaks and in dips. Those at the Fermi level are averaged over about 0.1 eV, so beside a steep edge they take in its tail.", "The rest of the states lies in shells that aren't named, such as most elements' outer s, or in no orbital, as between the atoms. Most metals' empty p shells aren't projected on, so their neighbours' counts and shares take in part of that weight.", "These states are calculated without spin–orbit coupling, which would split Pt 5d.", "The remaining notes are on the crystal's structure and ground state.", "r²SCAN puts the magnetic metals Cr, Fe and Co too low in energy beside many of their compounds, so one that has been made can seem unstable, most of all where that element is among its competing phases.", "r²SCAN can give a metal moments that are too large, or that the real one lacks, and can choose the wrong order."], "values": {"filled_shells": {"Fe 3d": {"electrons_per_atom": 6.4, "centre_eV": -3.91, "lower_mark_eV": -5.6, "upper_mark_eV": -1.2}, "Pd 4d": {"electrons_per_atom": 9.3, "centre_eV": -3.13, "lower_mark_eV": -5.3, "upper_mark_eV": -1.1}, "Pt 5d": {"electrons_per_atom": 9.1, "centre_eV": -3.08, "lower_mark_eV": -5.5, "upper_mark_eV": -0.7}}, "states_at_the_fermi_level_per_eV_per_atom": 0.54, "mean_states_per_eV_per_atom_in_ranges_from_the_fermi_level": {"−1.5 to 0 eV": 1.01, "−0.3 to 0 eV": 0.62, "0 to 0.3 eV": 0.59, "0 to 1.5 eV": 0.92}, "shares_at_the_fermi_level_percent": {"Fe 3d": 36, "Pd 4d": 33, "Pt 5d": 9, "the rest": 22}, "states_at_the_fermi_level_per_eV_per_atom_of_its_element": {"Fe 3d": 0.64, "Pd 4d": 0.3, "Pt 5d": 0.51}}, "structure": {"cell": {"a": 7.211, "b": 4.468, "c": 9.593, "beta": 111.05}, "sites": [["Fe", "2e", 0.0809, 0.25, 0.2256], ["Fe", "2e", 0.2914, 0.25, 0.0205], ["Fe", "2e", 0.6813, 0.25, 0.6146], ["Pd", "2e", 0.0811, 0.25, 0.7307], ["Pd", "2e", 0.3004, 0.25, 0.5262], ["Pd", "2e", 0.465, 0.25, 0.3137], ["Pd", "2e", 0.4951, 0.25, 0.8336], ["Pd", "2e", 0.6959, 0.25, 0.129], ["Pd", "2e", 0.8948, 0.25, 0.9272], ["Pt", "2e", 0.8914, 0.25, 0.4305]], "relaxed_in": "r²SCAN", "starting_structure": "a calculated one from the Alexandria database"}, "ground_state": {"method": "r²SCAN", "program": "our DFT code", "energy_above_hull_meV_per_atom": 68, "magnetic_order": "ferromagnetic"}, "notes_on_the_results": {"notes": ["Within 1.5 eV of the Fermi level the density of states, per eV and atom and averaged over about 0.1 eV, is highest (1.71) at the lower end of that range. Within 1.5 eV of the Fermi level it is lowest (0.54) at the Fermi level."]}, "run_times": {"this_property": ["Our DFT code, r²SCAN single point with density of states (20 atoms, 192 k-points, 1,200-point k-mesh for the density of states, spin-polarised): 11 min on 16 vCPUs (AMD EPYC)."]}}